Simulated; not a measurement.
{"material": "amorphous Ga₀.₉Sn₀.₁O₁.₅₅ on 4H-SiC", "family": "amorphous insulators on GaN and silicon carbide", "design": {"channel": "4H-SiC", "host": "Ga", "guest": "Sn", "share": 0.1, "nitrogen": 0}, "what": "one cell of amorphous Ga₀.₉Sn₀.₁O₁.₅₅", "formula": "Ga44Sn5O76", "method": "Quenched from the melt with the learned potential PET-MAD, which also gave the vibrations, and relaxed with its cell in r²SCAN (our DFT code). The gap with vibrations is from one snapshot, so its difference from the gap at rest is noisy. A gap is at Γ. It passes over one filled level for every 20 anions, and up to as many empty ones that are spread over fewer than ten atoms. The optical permittivity is from r²SCAN in VASP.", "check_against_measurements": {"summary": "Barriers for holes were compared with 18 photoemission values from three groups, mostly of simple oxides on GaN. A change of insulator within one group's values was 0.63 eV off, against 1.03 eV for predicting no change, but among the metal oxides alone it was hardly better than predicting no change. Barriers for electrons failed the same check (1.6 eV off, no better than no change), and oxynitrides, the interface's own dipole and the other properties are unchecked.", "properties": {"barrier for holes": {"bar": "missed, with an error in a change of 0.63 eV, where 0.5 was allowed and predicting no change gives 1.03", "least_change_taken_as_resolved": "0.65 eV"}}, "failed": {"barrier for electrons": "an error in a change of 1.63 eV, against a bar of 0.50 and 1.60 for predicting no change"}}, "known_limit": "Against 12 measured cases on GaN and SiC, ten of this method's conduction edges were within about 0.8 eV, as often high as low. MgO's was about 3 eV too low, and that of an oxide of Al and Ti 1.5 eV too high. So a change in the barrier for electrons between insulators was no better than predicting none.", "caveats": ["By our own rule, a cell is partly crystallised if its cations' strongest Bragg peak is over half a perfect crystal's. Glassy ones have 0.15 to 0.4 of it, and some lie between.", "The hybrid's gaps of these glasses can miss those of real films by about 2 eV either way. Silica's is 9.9 eV against a measured 8.9 (Afanas'ev and Stesmans, 2000), and MgO's barriers on GaN are 2.3 eV for holes and 0.1 for electrons, against a measured 1.2 and 2.8 (Supardan and colleagues, 2019)."], "quench_ps": 14.4, "partly_crystallised": false, "density_g_cm3": 5.135, "optical_permittivity_zz": 3.464, "gap_ev": {"r2scan": 2.25, "hse06": 3.388, "dielectric_dependent_pbe0": 4.513, "dielectric_dependent_pbe0_with_vibrations": 4.365}, "cations": {"Ga": {"anions_around": 4.545, "median_bond_angstrom": 1.886}, "Sn": {"anions_around": 5.4, "median_bond_angstrom": 2.073}}, "largest_force_left_ev_angstrom": 0.032, "structure_from_learned_potential": {"lattice_angstrom": [[11.63, 0.0, 0.0], [0.0, 11.63, 0.0], [0.0, 0.0, 11.63]], "sites_fractional": [["O", 0.8897, 0.4743, 0.3423], ["O", 0.0858, 0.1629, 0.6696], ["Sn", 0.1279, 0.4161, 0.1544], ["O", 0.0688, 0.6763, 0.399], ["Ga", 0.9875, 0.6829, 0.0799], ["O", 0.0056, 0.3064, 0.2253], ["O", 0.0536, 0.1108, 0.1182], ["Ga", 0.832, 0.1508, 0.8695], ["Ga", 0.2268, 0.4095, 0.4708], ["O", 0.0647, 0.5388, 0.8531], ["O", 0.3644, 0.0577, 0.6837], ["O", 0.9914, 0.8686, 0.5055], ["Ga", 0.5682, 0.7044, 0.2519], ["Ga", 0.1576, 0.7932, 0.7585], ["O", 0.8933, 0.2365, 0.4366], ["Ga", 0.3768, 0.6599, 0.7645], ["O", 0.7779, 0.9994, 0.8086], ["Sn", 0.203, 0.1637, 0.0443], ["O", 0.1965, 0.9441, 0.7817], ["Ga", 0.2512, 0.831, 0.0167], ["O", 0.5064, 0.1897, 0.51], ["O", 0.9098, 0.933, 0.07], ["O", 0.3613, 0.7503, 0.0978], ["Ga", 0.6634, 0.2138, 0.2384], ["O", 0.2277, 0.7178, 0.8825], ["O", 0.4885, 0.0702, 0.8787], ["Ga", 0.1883, 0.6916, 0.5046], ["O", 0.1084, 0.3289, 0.9967], ["O", 0.2891, 0.5662, 0.5056], ["O", 0.5426, 0.6352, 0.0967], ["O", 0.0757, 0.4714, 0.5445], ["Ga", 0.5151, 0.2212, 0.9148], ["Ga", 0.3804, 0.5977, 0.1415], ["O", 0.2512, 0.5267, 0.07], ["O", 0.4013, 0.2383, 0.0215], ["O", 0.4838, 0.5277, 0.7048], ["Ga", 0.0608, 0.9439, 0.1341], ["Ga", 0.9286, 0.2031, 0.1293], ["O", 0.9729, 0.0638, 0.8795], ["O", 0.1629, 0.2652, 0.4436], ["Ga", 0.6556, 0.7563, 0.7121], ["O", 0.4641, 0.2837, 0.7703], ["Ga", 0.8159, 0.6052, 0.2932], ["O", 0.5889, 0.8391, 0.1629], ["O", 0.2419, 0.275, 0.1749], ["O", 0.2324, 0.1348, 0.8791], ["Ga", 0.0275, 0.5271, 0.4017], ["O", 0.6957, 0.3476, 0.1395], ["Ga", 0.8563, 0.074, 0.3734], ["O", 0.2321, 0.0416, 0.5031], ["Ga", 0.7364, 0.3538, 0.9828], ["O", 0.6111, 0.079, 0.6912], ["Ga", 0.4822, 0.1639, 0.6657], ["Ga", 0.4154, 0.5373, 0.4117], ["O", 0.5383, 0.4612, 0.4801], ["O", 0.1005, 0.7928, 0.0632], ["O", 0.8809, 0.2598, 0.9846], ["O", 0.5409, 0.8561, 0.726], ["O", 0.8449, 0.6912, 0.4272], ["O", 0.8382, 0.4723, 0.9319], ["O", 0.6767, 0.2179, 0.9183], ["Ga", 0.0355, 0.2321, 0.3652], ["Ga", 0.9396, 0.7777, 0.631], ["O", 0.0762, 0.8854, 0.2834], ["O", 0.8935, 0.7218, 0.9518], ["O", 0.7759, 0.4306, 0.5555], ["Ga", 0.8139, 0.3631, 0.6943], ["Ga", 0.955, 0.7992, 0.3508], ["O", 0.6692, 0.3005, 0.3726], ["O", 0.7457, 0.0558, 0.4978], ["O", 0.5006, 0.234, 0.2602], ["Ga", 0.7189, 0.7571, 0.4907], ["Sn", 0.5133, 0.7907, 0.0042], ["O", 0.6468, 0.8745, 0.9387], ["Ga", 0.8038, 0.3612, 0.4185], ["Ga", 0.1037, 0.0753, 0.7919], ["Ga", 0.6019, 0.4831, 0.1307], ["O", 0.0159, 0.5266, 0.0811], ["O", 0.2917, 0.5174, 0.7968], ["O", 0.8983, 0.6251, 0.6979], ["O", 0.9066, 0.7061, 0.2144], ["Sn", 0.3492, 0.921, 0.57], ["O", 0.6697, 0.5714, 0.2569], ["O", 0.2922, 0.3262, 0.6077], ["Ga", 0.2035, 0.1834, 0.5746], ["Ga", 0.9886, 0.4066, 0.9175], ["O", 0.8217, 0.2046, 0.7172], ["Ga", 0.5836, 0.5372, 0.8433], ["Ga", 0.5834, 0.0572, 0.4539], ["O", 0.3787, 0.8849, 0.9285], ["O", 0.2394, 0.8342, 0.4653], ["O", 0.6942, 0.6548, 0.8266], ["Ga", 0.203, 0.5636, 0.9224], ["O", 0.4505, 0.452, 0.17], ["O", 0.7788, 0.828, 0.6252], ["O", 0.6778, 0.4344, 0.7438], ["O", 0.6281, 0.0567, 0.3009], ["O", 0.4261, 0.6445, 0.2993], ["O", 0.6329, 0.6595, 0.5835], ["O", 0.5981, 0.4427, 0.9682], ["O", 0.0184, 0.0755, 0.3788], ["Ga", 0.5072, 0.3139, 0.4062], ["Ga", 0.8448, 0.6111, 0.8495], ["Ga", 0.63, 0.5009, 0.6023], ["O", 0.4919, 0.9373, 0.4863], ["Ga", 0.3725, 0.4055, 0.7178], ["O", 0.8135, 0.1496, 0.2237], ["O", 0.9923, 0.8439, 0.7699], ["O", 0.3636, 0.3875, 0.3776], ["O", 0.4762, 0.6592, 0.8855], ["O", 0.1501, 0.4667, 0.3192], ["O", 0.3157, 0.7732, 0.6719], ["O", 0.1021, 0.6904, 0.6445], ["Ga", 0.6868, 0.9138, 0.2619], ["Ga", 0.3398, 0.0134, 0.8431], ["O", 0.2139, 0.9833, 0.0723], ["O", 0.9568, 0.3914, 0.7511], ["Ga", 0.0304, 0.5288, 0.6887], ["Ga", 0.399, 0.304, 0.1653], ["Ga", 0.7622, 0.0723, 0.6517], ["Ga", 0.1166, 0.9518, 0.4285], ["Sn", 0.8982, 0.8973, 0.9074], ["Ga", 0.601, 0.9706, 0.8205], ["O", 0.6356, 0.7965, 0.3667], ["O", 0.8341, 0.9213, 0.3187]]}, "structure_after_r2scan": {"lattice_angstrom": [[11.764, 0.1, -0.125], [0.1, 11.517, 0.262], [-0.125, 0.262, 11.649]], "sites_fractional": [["O", 0.8921, 0.4684, 0.3442], ["O", 0.0905, 0.1686, 0.6628], ["Sn", 0.131, 0.4111, 0.1599], ["O", 0.0673, 0.6719, 0.3973], ["Ga", 0.9863, 0.6793, 0.0786], ["O", 0.0122, 0.301, 0.2324], ["O", 0.0485, 0.1076, 0.1221], ["Ga", 0.8294, 0.1487, 0.8774], ["Ga", 0.2315, 0.405, 0.471], ["O", 0.07, 0.5333, 0.8531], ["O", 0.3531, 0.0731, 0.6723], ["O", 0.9914, 0.8611, 0.5012], ["Ga", 0.5679, 0.7043, 0.2512], ["Ga", 0.1583, 0.7978, 0.7556], ["O", 0.8966, 0.2324, 0.4465], ["Ga", 0.3777, 0.6626, 0.7663], ["O", 0.7792, 0.9956, 0.811], ["Sn", 0.1921, 0.161, 0.0462], ["O", 0.192, 0.9501, 0.7853], ["Ga", 0.2447, 0.8318, 0.0119], ["O", 0.5066, 0.191, 0.5092], ["O", 0.9059, 0.9336, 0.0636], ["O", 0.355, 0.7481, 0.0951], ["Ga", 0.6646, 0.217, 0.2445], ["O", 0.2261, 0.7186, 0.8837], ["O", 0.4836, 0.0756, 0.8592], ["Ga", 0.1836, 0.6872, 0.5045], ["O", 0.1054, 0.3245, 0.0034], ["O", 0.2895, 0.5643, 0.5091], ["O", 0.5414, 0.6397, 0.0986], ["O", 0.0794, 0.4691, 0.5492], ["Ga", 0.5203, 0.2201, 0.9107], ["Ga", 0.3798, 0.5953, 0.1432], ["O", 0.2499, 0.5228, 0.0735], ["O", 0.414, 0.2373, 0.0167], ["O", 0.4835, 0.5382, 0.7048], ["Ga", 0.0549, 0.9405, 0.1309], ["Ga", 0.9277, 0.2039, 0.1405], ["O", 0.9739, 0.0657, 0.8779], ["O", 0.1704, 0.2595, 0.4472], ["Ga", 0.6539, 0.7608, 0.7001], ["O", 0.4744, 0.2916, 0.7653], ["Ga", 0.8166, 0.6015, 0.2902], ["O", 0.581, 0.8461, 0.1628], ["O", 0.2497, 0.2678, 0.1702], ["O", 0.2274, 0.1422, 0.8814], ["Ga", 0.0277, 0.5214, 0.4035], ["O", 0.6986, 0.3479, 0.1415], ["Ga", 0.8561, 0.0682, 0.3796], ["O", 0.2246, 0.0339, 0.5018], ["Ga", 0.7377, 0.3531, 0.9853], ["O", 0.6109, 0.078, 0.6848], ["Ga", 0.481, 0.1693, 0.666], ["Ga", 0.4134, 0.5405, 0.4176], ["O", 0.5369, 0.46, 0.4858], ["O", 0.0942, 0.7931, 0.0559], ["O", 0.8793, 0.2565, 0.991], ["O", 0.537, 0.8572, 0.7185], ["O", 0.8457, 0.684, 0.4228], ["O", 0.8404, 0.4723, 0.9323], ["O", 0.6789, 0.2154, 0.9234], ["Ga", 0.0372, 0.2276, 0.3796], ["Ga", 0.9411, 0.7763, 0.6305], ["O", 0.0705, 0.8817, 0.2808], ["O", 0.8937, 0.7203, 0.9465], ["O", 0.7749, 0.4314, 0.5561], ["Ga", 0.816, 0.3671, 0.6987], ["Ga", 0.9517, 0.7948, 0.3476], ["O", 0.6707, 0.3031, 0.3761], ["O", 0.7474, 0.0561, 0.503], ["O", 0.5038, 0.2385, 0.2623], ["Ga", 0.7259, 0.7543, 0.4856], ["Sn", 0.5056, 0.7947, 0.0048], ["O", 0.6351, 0.8775, 0.9399], ["Ga", 0.8049, 0.358, 0.4248], ["Ga", 0.1002, 0.0842, 0.7916], ["Ga", 0.6036, 0.4851, 0.129], ["O", 0.0168, 0.5223, 0.0821], ["O", 0.2962, 0.5191, 0.7997], ["O", 0.9022, 0.6238, 0.6974], ["O", 0.9064, 0.7029, 0.2102], ["Sn", 0.348, 0.9199, 0.5632], ["O", 0.6712, 0.5695, 0.2566], ["O", 0.2994, 0.3268, 0.61], ["Ga", 0.2177, 0.1741, 0.5819], ["Ga", 0.9883, 0.4059, 0.9209], ["O", 0.8173, 0.2069, 0.7236], ["Ga", 0.586, 0.5452, 0.8409], ["Ga", 0.585, 0.0581, 0.4601], ["O", 0.3718, 0.8932, 0.9299], ["O", 0.2408, 0.8277, 0.4601], ["O", 0.6954, 0.6614, 0.8211], ["Ga", 0.2059, 0.5612, 0.9223], ["O", 0.4537, 0.4498, 0.1624], ["O", 0.7804, 0.826, 0.6186], ["O", 0.682, 0.4406, 0.7462], ["O", 0.6281, 0.0587, 0.307], ["O", 0.4282, 0.6425, 0.2973], ["O", 0.6341, 0.6615, 0.5777], ["O", 0.6051, 0.4498, 0.9685], ["O", 0.0157, 0.0705, 0.3799], ["Ga", 0.5089, 0.318, 0.404], ["Ga", 0.8433, 0.612, 0.8457], ["Ga", 0.6315, 0.5024, 0.6017], ["O", 0.4882, 0.9398, 0.4832], ["Ga", 0.376, 0.4131, 0.7149], ["O", 0.8138, 0.1508, 0.2327], ["O", 0.9949, 0.8455, 0.765], ["O", 0.365, 0.393, 0.3772], ["O", 0.4778, 0.6645, 0.886], ["O", 0.15, 0.4647, 0.322], ["O", 0.3126, 0.783, 0.677], ["O", 0.1061, 0.6888, 0.6467], ["Ga", 0.6796, 0.9161, 0.263], ["Ga", 0.3328, 0.0229, 0.8383], ["O", 0.2067, 0.9808, 0.0713], ["O", 0.9581, 0.3886, 0.7564], ["Ga", 0.0346, 0.5254, 0.6906], ["Ga", 0.4039, 0.3002, 0.1556], ["Ga", 0.7627, 0.077, 0.656], ["Ga", 0.1149, 0.944, 0.4247], ["Sn", 0.9068, 0.8959, 0.903], ["Ga", 0.5954, 0.9681, 0.814], ["O", 0.6326, 0.7944, 0.3659], ["O", 0.828, 0.9174, 0.3222]]}, "run_times": ["r²SCAN and HSE06 on the channel's crystal in our DFT code (8 atoms): 8 s on 16 vCPUs (Intel Xeon).", "melt, quench and vibrations of the glass with PET-MAD, 6 runs (125 atoms): 1,411 to 2,891 s each on 4 vCPUs (AMD EPYC, Intel Xeon).", "r²SCAN relaxation of the glass in our DFT code, 6 runs (125 atoms): 175 to 700 s each on 16 vCPUs (Intel Xeon).", "levels of the glass in our DFT code, once with HSE06 and twice with dielectric-dependent PBE0, 6 runs (125 atoms): 685 to 1,066 s each on 16 vCPUs (Intel Xeon).", "melt and quench of the insulator on the channel with PET-MAD, 10 runs (292 atoms): 824 to 1,701 s each on 16 vCPUs (AMD EPYC, Intel Xeon).", "r²SCAN relaxation of the stack in our DFT code, 10 runs (388 atoms): 223 to 685 s each on 16 vCPUs (Intel Xeon)."]}